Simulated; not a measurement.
{"formula": "Ra2H2Te", "space_group": "I4/mmm", "property": "lattice thermal conductivity", "of": {"temperature_K": 300}, "method": {"name": "the phonons' Boltzmann equation with three-phonon, four-phonon and isotope scattering, and wave-like tunnelling between branches, on forces from r²SCAN+rVV10", "program": "The DFT code, phono3py 4.13 and FourPhonon 1.3, with our own scripts for the force constants", "known_error": "In our test of r²SCAN near 300 K on 44 crystals that are bonded in three dimensions, it lay typically 13% above single crystals' measured values and 50% above polycrystals', and one in ten was off by a factor of 2. None of those was a metal or a magnet, or held hydrogen."}, "notes": ["The crystal is taken as perfectly ordered, and any mixing of its elements on one kind of site, as in a solid solution, would usually lower the conductivity, and greatly if their masses differ widely.", "The conductivity is a mean over directions, for the perfect lattice as it is at 0 K, whether or not that survives to this temperature.", "The force constants were fitted to the forces in 102 randomly displaced supercells, with Born charges found by perturbation theory with r²SCAN.", "The strongest bonds set the cubic forces' share, which says little of a loosely held atom.", "The carriers' medians are weighted by the heat that each mode carries, and that of the free path needn't be the product of the other two. These medians follow whichever modes still carry the heat, so more scattering can raise them.", "Branches are counted from the lowest at each wavevector.", "The phonons' mesh has 2,890 wavevectors, and a listed mode's share of the heat is that of all its equivalent wavevectors together. The modes nearest Γ also stand for the longer waves that the mesh misses, so their shares, and those of the lowest frequencies, depend on the mesh.", "Tunnelling between branches is in the conductivity, and is left out of the shares of the heat and of the medians.", "Hydrogen's zero-point motion is large, and its effect on the force constants is left out. In our test, r²SCAN gave LiH 1.5 times its measured conductivity, and NaH 3 times a pressed pellet's.", "Ra is taken as one isotope, and the defects that radioactive decay leaves in a real crystal, which lower its conductivity, are left out.", "Wavevectors q are in the reciprocal axes of the conventional cell.", "The vibrations are calculated without spin–orbit coupling, which can shift them with such heavy atoms.", "The remaining notes are on the crystal's structure and ground state.", "Nearly all the compounds of Ra from which the hull is built are copies of like elements' compounds, so a missing competing phase is likelier than usual.", "The gap in r²SCAN+rVV10 is typically 20 to 30% too narrow, by our tests.", "With spin–orbit coupling a gap in r²SCAN+rVV10 is usually too narrow, so it needn't be nearer the real one than the gap without."], "structure": {"cell": {"a": 4.5, "c": 14.289}, "sites": [["Ra", "4e", 0, 0, 0.36], ["H", "4d", 0, 0.5, 0.25], ["Te", "2a", 0, 0, 0]], "relaxed_in": "r²SCAN+rVV10", "starting_structure": "a guess, made by putting other elements into another crystal's structure, with its cell estimated from like compounds, by learned potentials and a fit to DFT's volumes"}, "values": {"conductivity_W_per_m_K": 2.6, "conductivity_by_axis_W_per_m_K": {"a": 3.0, "b": 3.0, "c": 1.8}, "isotopically_pure_conductivity_W_per_m_K": 2.6, "conductivity_in_100_nm_grains_W_per_m_K": 1.9, "conductivity_by_axis_within_one_100_nm_grain_W_per_m_K": {"a": 2.2, "b": 2.2, "c": 1.2}, "frequency_below_which_heat_is_carried_in_100_nm_grains_cm-1": {"50%": 51, "90%": 80}, "percent_of_heat_by_the_lowest_three_branches_in_100_nm_grains": 61, "lattice_thermal_diffusivity_mm2_per_s": 2.4, "isochoric_heat_capacity_MJ_per_m3_K": 1.07, "heat_carriers": {"median_free_path_nm": 19, "median_speed_km_per_s": 1.3, "median_lifetime_ps": 15, "percent_of_heat_capacity_that_carries_half_the_heat": 4.6}, "frequency_below_which_heat_is_carried_cm-1": {"50%": 43, "90%": 76}, "percent_of_heat_by_frequency_cm-1": {"0 to 10": 6, "10 to 20": 18, "20 to 30": 10, "30 to 40": 11, "40 to 50": 12, "50 to 60": 20, "60 to 70": 11, "70 to 80": 5, "80 to 90": 5, "over 90": 3}, "percent_of_heat_by_branch": {"1": 17, "2": 26, "3": 26, "4": 13, "5": 5, "6": 4, "7 to 15": 9}, "modes_that_carry_the_most_heat": [{"branch": 2, "at": "q = (1/17, 1/17, 0)", "equivalent_wavevectors": 4, "frequency_cm-1": 12, "speed_km_per_s": 1.9, "lifetime_ps": 490, "percent_of_heat": 4.4}, {"branch": 1, "at": "q = (1/17, 0, 1/5)", "equivalent_wavevectors": 8, "frequency_cm-1": 9, "speed_km_per_s": 1.5, "lifetime_ps": 310, "percent_of_heat": 3.5}, {"branch": 3, "at": "q = (0, 0, 1/5)", "equivalent_wavevectors": 2, "frequency_cm-1": 12, "speed_km_per_s": 2.5, "lifetime_ps": 310, "percent_of_heat": 3.1}, {"branch": 3, "at": "q = (1/17, 0, 0)", "equivalent_wavevectors": 4, "frequency_cm-1": 13, "speed_km_per_s": 3.1, "lifetime_ps": 110, "percent_of_heat": 2.9}, {"branch": 3, "at": "q = (1/17, 0, 1/5)", "equivalent_wavevectors": 8, "frequency_cm-1": 18, "speed_km_per_s": 2.8, "lifetime_ps": 26, "percent_of_heat": 1.1}, {"branch": 3, "at": "q = (2/17, 0, 0)", "equivalent_wavevectors": 4, "frequency_cm-1": 27, "speed_km_per_s": 3.0, "lifetime_ps": 50, "percent_of_heat": 0.9}, {"branch": 2, "at": "q = (1/17, 1/17, 1/5)", "equivalent_wavevectors": 8, "frequency_cm-1": 14, "speed_km_per_s": 1.8, "lifetime_ps": 54, "percent_of_heat": 0.8}, {"branch": 3, "at": "q = (2/17, 1/17, 1/5)", "equivalent_wavevectors": 16, "frequency_cm-1": 31, "speed_km_per_s": 2.7, "lifetime_ps": 14, "percent_of_heat": 0.8}], "heat_capacity_weighted_anharmonic_linewidth_percent_of_frequency": 2.6, "cubic_forces_at_classical_thermal_displacements_percent_of_harmonic": 21, "four_phonon_percent_of_heat_carrying_phonons_scattering": 12, "tunnelling_percent_of_conductivity": 3}, "ground_state": {"method": "r²SCAN+rVV10", "program": "dft", "energy_above_hull_meV_per_atom": 0, "magnetic_order": "none"}, "notes_on_the_results": {"notes": ["The conductivity would be 15% higher without four-phonon scattering, and 3% lower in the relaxation-time approximation.", "Our own correction for the longest sound waves, which phono3py's mesh samples poorly, gives 7% of the conductivity.", "The grains' walls are taken to scatter every phonon. The conductivity in grains includes 0.08 W/(m K) of tunnelling, which was calculated again with the walls' scattering added to the modes' widths. The values by axis within one grain include tunnelling.", "By the fitted force constants, the lowest optical mode at Γ is 59 cm⁻¹, moving the atoms mostly perpendicular to c, with 100% of its kinetic energy on Ra; and the lowest mode of the waves that double the cell, at the zone-boundary point q = (0, 0, 1), is 31 cm⁻¹, moving the atoms mostly perpendicular to c, with 100% of its kinetic energy on Ra. Under 40 cm⁻¹ the fit can be off by tens of cm⁻¹, and can hide a weak instability. A mode can be low because its atoms are heavy, so these shares needn't show which atom is held most loosely.", "A separate calculation of its harmonic spectrum, by frozen waves, found no imaginary mode at its own wavevectors."]}, "run_times": {"this_property": ["Drawing of randomly displaced supercells: 1 s on 4 vCPUs (AMD EPYC).", "r²SCAN+rVV10 single point, 64 runs: from 17 s (25 atoms, 12 k-points) to 1.9 min (30 atoms, 2×2×2 k-mesh) on 16 vCPUs, summing to 50 min.", "r²SCAN+rVV10 single point, 42 runs: from 63 s (20 atoms, 12 k-points) to 2.8 min (25 atoms, 8 k-points) on 4 vCPUs (Intel Xeon), summing to 72 min.", "r²SCAN DFPT permittivity and Born charges with their ground state (5 atoms, 100 k-points, 240-point k-mesh for the field's response in a reduced basis, 1,152-point k-mesh for the sum of the electric susceptibility): 3.5 min on 4 vCPUs (Intel Xeon).", "phono3py and FourPhonon, phonon Boltzmann transport with three-phonon scattering and randomly sampled four-phonon processes, after a fit of force constants to given forces (5 atoms, 2,890 three-phonon q-points): 2.8 min on 16 vCPUs (AMD EPYC).", "Together these used 19 vCPU-hours."]}}